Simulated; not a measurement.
{"material": "amorphous SiO₂/largely crystalline HfO₂ with an oxide layer of 50% In and 50% Na", "family": "dipole layers between amorphous silica and largely crystalline hafnia", "design": {"dopant": "Na", "codopant": "In", "share": 50}, "added_cations_1e14_per_cm2": {"In": 3.63, "Na": 3.63}, "method": "Learned potentials made this structure. NEP89 quenched the two films, and PET-MAD relaxed them, and then, with every mass set to 25 u, melted the middle of the stack at 5000 K, held it at 3200 K for 4.5 ps, cooled it to 1400 K in 9 ps and then to 100 K, and relaxed it. r²SCAN at 500 eV (PAW, Γ point, dipole correction) then relaxed it for up to 12 steps, towards 0.12 eV/Å. Atoms tagged 0 stayed where the potentials put them, and those tagged 2 moved as one body. The undoped stacks' and crystalline oxides' values were calculated beforehand in the DFT code, with the same PAW files. A threshold shift is the vacuum step of a blank, which is the same stack with a layer of HfO₂, less this stack's.", "check_against_measurements": "This method missed its check: for six elements, differences between mean shifts were 0.32 V off, where 0.25 was allowed and predicting no change gives 0.44. That supports a large change's direction, and not its size. The other quantities are unchecked. No measured shift was compared for In. No measured shift was compared for Na.", "limits": "There is no silicon channel, gate metal or fixed charge, and the layer was put at the interface by hand. The potentials have no explicit long-range electrostatics. PET-MAD's energies favour large dipoles more than r²SCAN's do, so it probably exaggerates differences between layers. The slab's free faces can set its gap. The melt's height is fixed by an assumed volume for each oxide, which the added thickness mostly repeats.", "note": "This is one small glass. Its step scatters from glass to glass by 0.6 to 1.2 V, depending on the layer, so only the mean of many is a prediction. A state's shares are as the DFT code divides it among the atoms, and another division would give other shares.", "zero_of_the_shifts": "The blank only adds HfO₂ to HfO₂, which should shift nothing, yet its vacuum step lies 0.26 ± 0.05 V from that of the stack with no layer, for an unknown cause. So the zero of these shifts is unsure by about that much, and those from the blank were mostly more negative than the measured ones.", "threshold_shift_of_all_cells_V": {"mean": -0.918, "standard_error": 0.085, "cells": 128, "mean_from_the_stack_with_no_layer": -0.653}, "r2SCAN": {"vacuum_step_hafnia_less_silica_eV": 0.476, "slab_gap_eV": 2.345, "highest_filled_state_shares": {"O": 0.95, "Si": 0.0, "Hf": 0.04, "Na": 0.01, "In": 0.0}, "lowest_empty_state_shares": {"O": 0.53, "Si": 0.1, "Hf": 0.0, "Na": 0.01, "In": 0.35}, "threshold_shift_V": -1.492, "largest_force_left_eV_per_angstrom": 0.076, "dopants": {"In": {"effective_coordination_number": 4.22, "oxygen_bond_angstrom": 2.09, "share_of_its_oxygens_on_Si": 0.44, "share_of_its_oxygens_on_Hf": 0.67}, "Na": {"effective_coordination_number": 4.31, "oxygen_bond_angstrom": 2.436, "share_of_its_oxygens_on_Si": 0.65, "share_of_its_oxygens_on_Hf": 0.55}}, "Si_O_Si_bridges": 41, "oxygens_on_one_Si": 14, "O_O_bonds": 0}, "structure_from_the_learned_potentials": {"cell_angstrom": [10.5, 10.5, 29.0], "elements": "O Si O O O Si Si Si Si O O Si O O O O Si O O O O O O Si O Si O O O O O Si O O O O Si O O Si O O Si O Si Si O O O Si Si Si Si O Si Si O Si O O O Si Si O O O O O O O O O O Hf O O O Hf Hf Hf O O O Hf O O O O Hf Hf Hf Hf O Hf Hf O O O O O Hf Hf O O O Hf Hf Hf O O O O O O O Hf O O O O O O O Hf O O Hf Hf Hf O O Hf O O O O Hf O O O O O O Hf O O Na O In O O O In O In O Na In Na Na", "tags": "1001110111111100000110001101011101111010101110000101000111010000011100012222111221212111111121221122212122212222111211122112121221112211221122121111111111111111", "positions_angstrom": [[3.4, 0.684, 14.425], [4.524, 10.298, 5.987], [1.972, 4.996, 6.533], [3.25, 10.482, 9.974], [4.953, 6.73, 12.602], [3.766, 6.722, 11.492], [3.104, 3.962, 7.103], [0.713, 6.679, 12.351], [5.976, 9.61, 11.27], [1.141, 9.103, 9.78], [10.256, 5.473, 12.925], [2.254, 9.545, 10.891], [2.576, 2.536, 12.777], [8.388, 2.546, 10.397], [4.598, 0.019, 7.625], [3.506, 0.895, 5.324], [0.924, 6.164, 6.998], [7.426, 4.479, 6.38], [9.435, 8.549, 8.697], [3.138, 8.163, 11.178], [6.728, 0.563, 11.113], [1.912, 10.171, 6.929], [0.801, 6.593, 8.568], [9.848, 1.529, 6.331], [0.81, 7.779, 13.462], [8.683, 5.12, 12.657], [3.828, 8.836, 5.763], [8.802, 1.217, 12.608], [4.62, 3.964, 6.436], [3.504, 3.334, 15.041], [4.587, 6.032, 10.209], [0.222, 7.834, 9.484], [3.237, 8.404, 8.282], [6.738, 1.725, 14.268], [7.592, 6.209, 13.102], [5.144, 8.074, 16.36], [2.65, 2.138, 14.346], [7.57, 10.186, 7.58], [0.326, 3.747, 10.33], [2.565, 8.672, 6.807], [1.64, 10.251, 12.148], [9.697, 3.078, 6.738], [8.224, 2.182, 13.833], [6.895, 8.249, 11.559], [6.47, 7.356, 12.904], [2.15, 1.126, 6.207], [9.974, 0.565, 7.644], [9.91, 5.659, 6.614], [6.497, 2.114, 6.967], [4.648, 4.523, 9.524], [7.138, 0.727, 6.397], [8.264, 1.096, 11.072], [8.919, 4.444, 7.086], [8.658, 4.427, 8.705], [4.135, 9.626, 8.91], [9.241, 3.892, 10.125], [5.442, 9.18, 9.765], [4.282, 3.703, 16.418], [6.092, 4.233, 8.582], [4.997, 9.863, 12.498], [2.488, 2.455, 7.103], [8.942, 10.105, 8.463], [6.124, 3.7, 7.039], [1.508, 7.546, 6.324], [8.492, 1.073, 5.552], [8.526, 5.047, 11.042], [8.944, 0.082, 10.015], [10.49, 7.123, 10.932], [3.309, 4.565, 8.568], [6.03, 0.002, 5.451], [0.724, 1.404, 5.474], [4.217, 3.489, 10.68], [3.602, 2.699, 21.858], [5.352, 3.815, 22.139], [0.105, 5.226, 21.657], [5.345, 5.186, 23.608], [7.864, 5.74, 16.838], [7.19, 1.886, 19.75], [8.497, 9.549, 18.485], [7.105, 1.232, 23.249], [7.102, 10.476, 21.667], [4.853, 5.2, 16.265], [1.851, 10.436, 23.621], [6.982, 1.46, 16.373], [7.099, 7.95, 21.85], [5.04, 8.826, 19.97], [1.786, 3.066, 19.97], [8.851, 3.32, 20.057], [1.81, 9.562, 18.018], [5.175, 9.436, 17.975], [0.157, 7.345, 19.727], [1.438, 4.713, 18.124], [3.59, 5.226, 21.658], [6.085, 6.531, 17.192], [8.856, 3.814, 22.142], [8.849, 5.189, 23.609], [3.312, 8.431, 14.529], [5.394, 2.781, 20.019], [8.857, 10.437, 23.619], [5.352, 10.437, 23.622], [5.35, 9.067, 22.149], [3.737, 7.231, 19.741], [3.599, 10.475, 21.665], [10.473, 3.071, 17.824], [0.104, 2.699, 21.86], [3.596, 6.477, 23.243], [1.852, 3.817, 22.146], [10.484, 2.041, 19.738], [0.104, 10.477, 21.661], [0.098, 7.951, 21.853], [5.356, 2.379, 23.669], [1.844, 7.63, 23.672], [8.926, 0.721, 19.691], [7.034, 8.319, 18.008], [5.41, 2.628, 16.722], [3.603, 1.23, 23.249], [5.648, 10.492, 16.192], [3.315, 8.214, 18.004], [6.492, 8.294, 14.161], [1.855, 2.379, 23.676], [5.35, 7.627, 23.671], [8.798, 0.195, 16.822], [10.111, 5.666, 18.78], [7.097, 6.48, 23.238], [1.998, 6.173, 19.446], [7.095, 5.225, 21.653], [4.908, 9.471, 14.603], [8.85, 9.067, 22.145], [0.104, 1.228, 23.249], [5.152, 6.185, 18.907], [0.782, 0.782, 18.383], [0.005, 1.329, 16.457], [7.106, 2.7, 21.855], [8.846, 7.629, 23.67], [3.514, 0.302, 18.33], [1.743, 8.747, 20.012], [1.848, 9.067, 22.146], [3.598, 7.95, 21.859], [3.202, 3.607, 17.689], [6.64, 0.355, 18.538], [1.849, 5.187, 23.62], [8.853, 2.38, 23.676], [8.993, 8.461, 20.119], [0.098, 6.481, 23.243], [8.323, 3.706, 13.292], [1.373, 5.632, 16.526], [3.171, 6.677, 15.772], [10.449, 8.478, 18.038], [3.602, 2.159, 19.257], [1.105, 10.06, 16.088], [8.945, 2.142, 15.288], [1.193, 2.037, 15.039], [2.152, 3.713, 11.255], [2.29, 5.897, 11.892], [1.741, 9.616, 14.099], [7.628, 2.656, 17.935], [7.358, 6.728, 9.797], [8.68, 4.389, 18.079], [4.892, 1.762, 12.473], [9.994, 6.848, 16.185]]}, "structure_after_r2SCAN": {"cell_angstrom": [10.5, 10.5, 29.0], "elements": "O Si O O O Si Si Si Si O O Si O O O O Si O O O O O O Si O Si O O O O O Si O O O O Si O O Si O O Si O Si Si O O O Si Si Si Si O Si Si O Si O O O Si Si O O O O O O O O O O Hf O O O Hf Hf Hf O O O Hf O O O O Hf Hf Hf Hf O Hf Hf O O O O O Hf Hf O O O Hf Hf Hf O O O O O O O Hf O O O O O O O Hf O O Hf Hf Hf O O Hf O O O O Hf O O O O O O Hf O O Na O In O O O In O In O Na In Na Na", "tags": "1001110111111100000110001101011101111010101110000101000111010000011100012222111221212111111121221122212122212222111211122112121221112211221122121111111111111111", "positions_angstrom": [[3.346, 0.565, 14.341], [4.524, 10.298, 5.987], [1.972, 4.996, 6.533], [3.247, 10.464, 9.976], [5.0, 6.693, 12.573], [3.775, 6.699, 11.502], [3.104, 3.962, 7.103], [0.705, 6.608, 12.338], [5.998, 9.56, 11.219], [1.153, 9.078, 9.739], [10.285, 5.354, 12.871], [2.251, 9.501, 10.872], [2.51, 2.369, 12.652], [8.37, 2.516, 10.348], [4.598, 0.019, 7.625], [3.506, 0.895, 5.324], [0.924, 6.164, 6.998], [7.426, 4.479, 6.38], [9.435, 8.549, 8.697], [3.14, 8.12, 11.132], [6.741, 0.515, 11.056], [1.912, 10.171, 6.929], [0.801, 6.593, 8.568], [9.848, 1.529, 6.331], [0.714, 7.692, 13.461], [8.693, 5.06, 12.643], [3.828, 8.836, 5.763], [8.81, 1.19, 12.566], [4.62, 3.964, 6.436], [3.371, 3.222, 14.909], [4.584, 6.004, 10.21], [0.213, 7.823, 9.488], [3.237, 8.404, 8.282], [6.687, 1.637, 14.149], [7.647, 6.195, 13.08], [5.028, 7.962, 16.201], [2.557, 1.993, 14.234], [7.57, 10.186, 7.58], [0.326, 3.705, 10.272], [2.565, 8.672, 6.807], [1.571, 10.155, 12.116], [9.697, 3.078, 6.738], [8.177, 2.126, 13.782], [6.921, 8.2, 11.492], [6.517, 7.332, 12.861], [2.15, 1.126, 6.207], [9.974, 0.565, 7.644], [9.91, 5.659, 6.614], [6.497, 2.114, 6.967], [4.646, 4.504, 9.529], [7.138, 0.727, 6.397], [8.264, 1.072, 11.044], [8.919, 4.444, 7.086], [8.658, 4.427, 8.705], [4.135, 9.626, 8.91], [9.241, 3.855, 10.108], [5.454, 9.152, 9.715], [4.175, 3.615, 16.267], [6.092, 4.233, 8.582], [4.991, 9.798, 12.417], [2.488, 2.455, 7.103], [8.942, 10.105, 8.463], [6.124, 3.7, 7.039], [1.508, 7.546, 6.324], [8.492, 1.073, 5.552], [8.527, 5.0, 11.03], [8.981, 0.068, 10.008], [10.493, 7.088, 10.922], [3.309, 4.565, 8.568], [6.03, 0.002, 5.451], [0.724, 1.404, 5.474], [4.214, 3.451, 10.659], [3.506, 2.532, 21.727], [5.256, 3.649, 22.009], [0.01, 5.059, 21.527], [5.25, 5.02, 23.478], [7.762, 5.597, 16.669], [7.093, 1.746, 19.648], [8.401, 9.41, 18.369], [7.009, 1.066, 23.118], [7.007, 10.309, 21.536], [4.736, 5.111, 16.079], [1.755, 10.27, 23.49], [6.881, 1.352, 16.271], [7.004, 7.783, 21.719], [4.946, 8.67, 19.837], [1.685, 2.964, 19.829], [8.753, 3.192, 19.923], [1.725, 9.446, 17.946], [5.077, 9.308, 17.87], [0.049, 7.199, 19.605], [1.323, 4.59, 17.973], [3.495, 5.06, 21.527], [5.993, 6.421, 17.026], [8.76, 3.648, 22.011], [8.753, 5.023, 23.478], [3.276, 8.286, 14.278], [5.304, 2.665, 19.876], [8.762, 10.27, 23.488], [5.257, 10.271, 23.491], [5.254, 8.901, 22.018], [3.625, 7.095, 19.611], [3.504, 10.308, 21.534], [10.365, 2.94, 17.687], [0.009, 2.533, 21.729], [3.5, 6.311, 23.112], [1.757, 3.65, 22.015], [10.382, 1.916, 19.627], [0.008, 10.31, 21.53], [0.003, 7.784, 21.722], [5.26, 2.213, 23.538], [1.749, 7.463, 23.542], [8.845, 0.584, 19.565], [6.934, 8.19, 17.847], [5.325, 2.552, 16.548], [3.508, 1.064, 23.118], [5.543, 10.399, 16.097], [3.224, 8.105, 17.866], [6.538, 8.301, 14.092], [1.759, 2.213, 23.545], [5.255, 7.46, 23.54], [8.724, 0.07, 16.7], [9.994, 5.538, 18.632], [7.002, 6.313, 23.107], [1.893, 6.04, 19.284], [6.999, 5.059, 21.523], [4.849, 9.354, 14.515], [8.755, 8.901, 22.014], [0.009, 1.062, 23.118], [5.037, 6.088, 18.721], [0.723, 0.679, 18.275], [-0.08, 1.194, 16.364], [7.011, 2.534, 21.724], [8.75, 7.463, 23.539], [3.434, 0.19, 18.226], [1.657, 8.584, 19.889], [1.753, 8.901, 22.015], [3.502, 7.784, 21.728], [3.106, 3.503, 17.543], [6.548, 0.215, 18.436], [1.753, 5.021, 23.489], [8.758, 2.214, 23.545], [8.868, 8.296, 19.982], [0.003, 6.315, 23.112], [8.269, 3.659, 13.256], [1.266, 5.506, 16.376], [3.049, 6.622, 15.676], [10.35, 8.362, 17.937], [3.502, 2.068, 19.124], [1.036, 9.916, 16.016], [8.87, 2.082, 15.237], [1.083, 1.85, 14.879], [2.142, 3.67, 11.231], [2.3, 5.864, 11.892], [1.676, 9.506, 14.062], [7.52, 2.514, 17.831], [7.383, 6.636, 9.779], [8.567, 4.251, 17.934], [4.849, 1.7, 12.444], [9.898, 6.762, 16.099]]}, "run_times": ["melt and quench of 2 cells with the learned potential PET-MAD, 64 runs (160 atoms): 1,886 to 6,805 s each on 4 vCPUs (AMD EPYC, Intel Xeon).", "r²SCAN relaxation, 128 runs (160 atoms): 115 to 591 s each on 16 vCPUs (AMD EPYC, Intel Xeon).", "HSE06 single point, 4 runs (160 atoms): 429 to 851 s each on 16 vCPUs (AMD EPYC, Intel Xeon)."]}